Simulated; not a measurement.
{"formula": "LiH", "space_group": "Fm-3m", "property": "an insulator's quasiparticle gap, as photoemission measures it", "method": {"name": "G₀W₀, starting from the crystal as relaxed in r²SCAN", "program": "dft", "settings": {"start": "HSE06"}, "as_run": ["G₀W₀ from HSE06, by the DFT code, on the structure that r²SCAN relaxed in the DFT code, with the screening's full dependence on frequency and without spin–orbit coupling or phonons."], "by_quantity": ["band gap, least direct gap: G₀W₀ from HSE06"], "in_general": "One step of many-body perturbation theory corrects a starting functional's band edges for screened exchange and correlation. Excitons, phonons and spin–orbit coupling, which usually lower absorption edges, are left out. Started from r²SCAN it averaged 0.1 eV above 24 simple solids' measured gaps, and started from HSE06 0.3, scattering by 0.2. From r²SCAN, shallow filled d levels left gaps too narrow, by 1.4 eV in CuCl and 0.5 in ZnO, probably partly because our basis is incomplete. The DFT code calculates the quasiparticle levels. Our own scripts extrapolate them in plane waves and k-points, interpolate the corrections onto the crystal's denser bands, and for heavy atoms may estimate spin–orbit coupling from its effect in r²SCAN."}, "notes": ["G₀W₀ from HSE06, by the DFT code, on the structure that r²SCAN relaxed in the DFT code, with the screening's full dependence on frequency and without spin–orbit coupling or phonons."], "values": {"band_gap_by_G₀W₀_from_HSE06_in_eV": 5.57, "least_direct_gap_by_G₀W₀_from_HSE06_in_eV": 5.57, "excess_of_the_least_direct_gap_over_the_band_gap_by_G₀W₀_from_HSE06_in_eV": 0}, "structure": {"cell": {"a": 4.006}, "sites": [["Li", "4a", 0, 0, 0], ["H", "4b", 0.5, 0.5, 0.5]], "relaxed_in": "r²SCAN", "starting_structure": "a measured one, of the deuterated compound, from the Crystallography Open Database"}, "notes_on_the_results": {"notes": ["Band gap by G₀W₀: 5.57 eV, direct, at X.", "In HSE06, G₀W₀'s two edge states lie 3.97 eV apart. With bare exact exchange in place of HSE06's exchange and correlation they would lie 10.4 eV apart, so screening takes back 4.8 eV. The quasiparticles' weights Z are 0.80 at the top and 0.83 at the bottom.", "Convergence: 512 k-points, with the screening and the empty bands cut off at 100 eV, give an unconverged 5.35 eV. Extrapolating the mesh, from 128 and 512 points, changes that by +0.02 eV. Extrapolating the basis, by runs with harder PAW files and cutoffs of up to 600 eV on a coarser mesh, from r²SCAN, changes it by +0.20 eV. The numerical error is about ±0.08 eV, mostly from the basis."], "on_the_method": {"caveats": ["The numerical error is about ±0.08 eV, mostly from the basis."], "uncertainty_of_the_calculation": {"band gap": "0.08 eV"}}}, "run_times": {"this_calculation": ["G₀W₀@HSE06 quasiparticle energies with their ground state, 2 runs (2 atoms, 39 bands, 100 eV screening cutoff): 24 s (128 k-points) and 82 s (8×8×8 k-mesh) on 4 vCPUs (Intel Xeon).", "G₀W₀@r²SCAN quasiparticle energies with their ground state, 4 runs (2 atoms, 3×3×3 k-mesh): from 1 s (39 bands, 100 eV screening cutoff) to 9 s (538 bands, 600 eV screening cutoff) on 4 vCPUs (Intel Xeon), summing to 15 s.", "r²SCAN single point with band energies (2 atoms, 8×8×8 k-mesh, bands at 28 k-points): 1 s on 4 vCPUs (Intel Xeon).", "Together these used 8.1 vCPU-minutes."]}}